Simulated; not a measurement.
{"formula": "C14H9Cl3N2OS", "space_group": "P-1", "property": "effective masses", "method": {"name": "r²SCAN+rVV10 without spin–orbit coupling or phonons, as the bare bands' conductivity masses, averaged over each edge's carriers at 300 K", "program": "The DFT code and BoltzTraP2 26.3.1"}, "notes": ["A carrier's mass is the harmonic mean over directions.", "The distance to the next band is the least at one k-point, among the states within 0.1 eV of the edge.", "A density-of-states mass gives the effective density of states at 300 K, and can lie under the conductivity mass where a band isn't parabolic.", "Values are capped at 50 mₑ. A heavier mass is only rough, and the interpolation's noise can make it far too light.", "Coordinates of k are in the reciprocal axes of the conventional cell.", "The remaining notes are on the crystal's structure and ground state.", "In a crystal of molecules, the gap in r²SCAN+rVV10 was typically 35 to 45% narrower than by G₀W₀ in our tests."], "caution": "Some of these results are doubtful; see the notes after them.", "values": {"electron_mass_mₑ": 16, "electron_masses_by_direction_mₑ": {"at 12° from a": 7.0, "at 16° from the normal to the ac plane": 36, "at 15° from c": "over 50"}, "electron_density_of_states_mass_mₑ": 9.3, "effective_density_of_conduction_states_at_300_K_per_cm3": 7.1e+20, "conduction_bottom_at": "zone-boundary point k = (0, 0.5, 0)", "distance_to_the_next_conduction_band_eV": 0.02, "hole_mass_mₑ": 30, "hole_masses_by_direction_mₑ": {"at 14° from [1−10]": 17, "at 15° from [110]": 32, "at 17° from the normal to the ab plane": "over 50"}, "hole_density_of_states_mass_mₑ": 14, "effective_density_of_valence_states_at_300_K_per_cm3": 1.3e+21, "valence_top_at": "zone-boundary point k = (0, 0.5, 0.5)", "distance_to_the_next_valence_band_eV": 0.0}, "structure": {"cell": {"a": 7.116, "b": 8.525, "c": 12.665, "alpha": 78.66, "beta": 76.67, "gamma": 82.54}, "sites": [["C", "2i", 0.0054, 0.28, 0.3294], ["C", "2i", 0.0477, 0.6898, 0.772], ["C", "2i", 0.1071, 0.8124, 0.5818], ["C", "2i", 0.2126, 0.7482, 0.7862], ["C", "2i", 0.2189, 0.278, 0.7548], ["C", "2i", 0.2717, 0.8733, 0.5933], ["C", "2i", 0.2706, 0.8318, 0.0568], ["C", "2i", 0.2802, 0.7107, 0.8931], ["C", "2i", 0.3109, 0.2611, 0.8422], ["C", "2i", 0.3235, 0.8397, 0.695], ["C", "2i", 0.325, 0.3191, 0.6485], ["C", "2i", 0.3894, 0.6717, 0.2847], ["C", "2i", 0.4802, 0.6553, 0.3727], ["C", "2i", 0.4939, 0.7141, 0.1777], ["H", "2i", 0.0664, 0.8376, 0.5024], ["H", "2i", 0.0678, 0.2566, 0.7692], ["H", "2i", 0.1354, 0.3263, 0.3368], ["H", "2i", 0.1054, 0.9065, 0.9396], ["H", "2i", 0.2319, 0.2284, 0.9263], ["H", "2i", 0.2378, 0.6505, 0.2994], ["H", "2i", 0.3588, 0.9454, 0.5238], ["H", "2i", 0.4007, 0.6227, 0.4564], ["H", "2i", 0.4594, 0.6375, 0.0362], ["O", "2i", 0.3929, 0.5934, 0.913], ["N", "2i", 0.2118, 0.8206, 0.9614], ["N", "2i", 0.4084, 0.7216, 0.0857], ["S", "2i", 0.1698, 0.9819, 0.125], ["Cl", "2i", 0.0984, 0.4184, 0.1163], ["Cl", "2i", 0.209, 0.3381, 0.539], ["Cl", "2i", 0.4709, 0.0874, 0.2886]], "relaxed_in": "r²SCAN+rVV10", "starting_structure": "a measured one from the Crystallography Open Database"}, "ground_state": {"method": "r²SCAN+rVV10", "program": "dft", "energy_above_hull_meV_per_atom": 292, "magnetic_order": "none"}, "notes_on_the_results": {"notes": ["Electrons, whose edge lies at the zone-boundary point k = (0, 0.5, 0): 7.03 mₑ at 12° from a, 36.1 at 16° from the normal to the ac plane and 77 at 15° from c, with a harmonic mean of 16.4. Their density-of-states mass, with all bands and valleys, is 9.31 mₑ. At the edge's own wavevector, the next band lies 0.11 eV higher. Among the states within 0.1 eV of the edge, that vertical distance falls to about 0.02 eV.", "The valence band comes within 0.02 eV of its top at the zone-boundary point k = (0, 0.5, 0) too.", "Holes, whose edge lies at the zone-boundary point k = (0, 0.5, 0.5): 17.0 mₑ at 14° from [1−10], 32.1 at 15° from [110] and 120 at 17° from the normal to the ab plane, with a harmonic mean of 30.5. Their band comes within 0.02 eV of that edge at the zone-boundary point k = (0, 0.5, 0), where the gap counts as direct. Their density-of-states mass, with all bands and valleys, is 13.9 mₑ. At the edge's own wavevector, the next band lies 0.13 eV lower. Among the states within 0.1 eV of the edge, that vertical distance falls to zero.", "HSE06 puts the valence top at zone-boundary point k = (0.5, 0.5, 0), so the holes' masses may differ from these.", "The remaining notes are on the crystal's structure and ground state.", "Its volume ends 5% smaller than in the measured structure from which it began. The calculation leaves out thermal and zero-point expansion."], "on_the_method": {"known_error": "We have no test on crystals of molecules or on bands as narrow as its electrons' and holes', whose masses depend strongly on the functional, and whose real carriers often hop as small polarons."}}, "run_times": {"this_property": ["r²SCAN+rVV10 single point with band energies, 5 runs (60 atoms, 18 k-points): from 20 s (bands at 1 k-point) to 2.0 min (bands at 320 k-points) on 16 vCPUs (Intel Xeon), summing to 5.8 min.", "BoltzTraP2, band interpolation and Boltzmann transport (60 atoms, 6 bands, 237 irreducible k-points): 3 s on 4 vCPUs (Intel Xeon).", "Together these used 93 vCPU-minutes."]}}